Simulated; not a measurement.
{"formula": "FeTi(PO4)2", "space_group": "P2_1/m", "property": "infrared spectrum", "method": {"name": "r²SCAN+U (U = 2.5 eV on Fe and 1.4 eV on Ti), from the harmonic vibrations at Γ and the Born charges, with those charges from Berry phases, and with the electronic permittivity in HSE06", "program": "dft", "known_error": "In our tests of r²SCAN on 200 measured infrared and Raman lines of 41 crystals, half of the frequencies were within 1.6% and nine in ten within 7%, soft ones worst, but no intensity was compared with a measurement; none of those tests was on a magnet."}, "notes": ["In our tests HSE06's electronic permittivity was 5% below the measured one in MnO, and 7 to 25% below PBEsol+U's in four oxides.", "By symmetry, the optical modes are 22Ag + 14Bg, seen in Raman spectra alone; and 13Au + 20Bu, seen in infrared spectra alone.", "Only a few kinds of bond are examined in naming a mode's motion, so it may also stretch others.", "The magnetic order has less symmetry than the atoms, and the modes are averaged over its domains, so any splitting that it causes is left out.", "The lines are at their harmonic, transverse frequencies. Stability away from Γ wasn't calculated. Intensities are areas, averaged over directions and for a mole of the formula as it's written. A relative one has the largest as 100, and is null where symmetry forbids the line. Brackets give the direction of the field that is absorbed. Only the main shares of the kinetic energy are given.", "The remaining notes are on the crystal's structure and ground state.", "In our tests on oxides, the gap in r²SCAN with a U missed measured ones by 0.5 eV on average, and was about as often too wide as too narrow.", "r²SCAN+U can choose the wrong magnetic order, or give one to a crystal that really has none."], "structure": {"cell": {"a": 4.913, "b": 5.904, "c": 9.848, "beta": 90.04}, "sites": [["Fe", "2e", 0.0439, 0.25, 0.271], ["Ti", "2e", 0.4518, 0.25, 0.7747], ["P", "2e", 0.5737, 0.25, 0.0929], ["P", "2e", 0.8717, 0.25, 0.5978], ["O", "2e", 0.1699, 0.25, 0.6437], ["O", "2e", 0.2698, 0.25, 0.1069], ["O", "2e", 0.6511, 0.25, 0.9411], ["O", "2e", 0.8506, 0.25, 0.4467], ["O", "4f", 0.2859, 0.5523, 0.3317], ["O", "4f", 0.2881, 0.543, 0.8357]], "relaxed_in": "r²SCAN+U (U = 2.5 eV on Fe and 1.4 eV on Ti)", "starting_structure": "a calculated one from the Materials Project"}, "values": {"infrared_active_lines": 33, "strongest_line_cm-1": 990, "its_intensity_km_per_mol": 2371, "total_intensity_km_per_mol": 12512, "highest_polar_longitudinal_frequency_cm-1": 1299, "lines": [{"frequency_cm-1": 67, "symmetry": "Ag", "relative_intensity": null, "raman_active": true, "kinetic_energy": "O 45%, Fe 19%, P 19%"}, {"frequency_cm-1": 96, "symmetry": "Bg", "relative_intensity": null, "raman_active": true, "kinetic_energy": "Fe 50%, O 23%"}, {"frequency_cm-1": 140, "symmetry": "Bg", "relative_intensity": null, "raman_active": true, "kinetic_energy": "O 84%", "motion": "turns PO₄ groups"}, {"frequency_cm-1": 140, "symmetry": "Au (∥ b)", "relative_intensity": 1, "raman_active": false, "kinetic_energy": "O 38%, Fe 35%, P 19%"}, {"frequency_cm-1": 141, "symmetry": "Ag", "relative_intensity": null, "raman_active": true, "kinetic_energy": "Fe 56%, O 22%"}, {"frequency_cm-1": 146, "symmetry": "Ag", "relative_intensity": null, "raman_active": true, "kinetic_energy": "Fe 51%, O 32%"}, {"frequency_cm-1": 150, "symmetry": "Bu (⊥ b)", "relative_intensity": 0, "raman_active": false, "kinetic_energy": "O 61%, P 19%"}, {"frequency_cm-1": 158, "symmetry": "Bu (⊥ b)", "relative_intensity": 5, "raman_active": false, "kinetic_energy": "Fe 73%, O 16%"}, {"frequency_cm-1": 167, "symmetry": "Au (∥ b)", "relative_intensity": 11, "raman_active": false, "kinetic_energy": "O 47%, Fe 41%"}, {"frequency_cm-1": 169, "symmetry": "Bg", "relative_intensity": null, "raman_active": true, "kinetic_energy": "O 98%", "motion": "turns PO₄ groups"}, {"frequency_cm-1": 184, "symmetry": "Bg", "relative_intensity": null, "raman_active": true, "kinetic_energy": "Fe 39%, O 38%, P 17%"}, {"frequency_cm-1": 191, "symmetry": "Ag", "relative_intensity": null, "raman_active": true, "kinetic_energy": "O 63%, Ti 19%, P 16%"}, {"frequency_cm-1": 197, "symmetry": "Au (∥ b)", "relative_intensity": 0, "raman_active": false, "kinetic_energy": "O 92%", "motion": "turns PO₄ groups"}, {"frequency_cm-1": 204, "symmetry": "Ag", "relative_intensity": null, "raman_active": true, "kinetic_energy": "O 64%, P 20%, Fe 16%"}, {"frequency_cm-1": 209, "symmetry": "Bu (⊥ b)", "relative_intensity": 0, "raman_active": false, "kinetic_energy": "O 67%, Fe 17%, P 16%"}, {"frequency_cm-1": 218, "symmetry": "Bg", "relative_intensity": null, "raman_active": true, "kinetic_energy": "O 66%, P 30%", "motion": "shifts PO₄ groups"}, {"frequency_cm-1": 242, "symmetry": "Au (∥ b)", "relative_intensity": 2, "raman_active": false, "kinetic_energy": "O 76%, Ti 17%", "motion": "turns PO₄ groups"}, {"frequency_cm-1": 244, "symmetry": "Bg", "relative_intensity": null, "raman_active": true, "kinetic_energy": "O 56%, Ti 39%"}, {"frequency_cm-1": 260, "symmetry": "Ag", "relative_intensity": null, "raman_active": true, "kinetic_energy": "O 73%"}, {"frequency_cm-1": 277, "symmetry": "Bu (⊥ b)", "relative_intensity": 2, "raman_active": false, "kinetic_energy": "O 75%, Fe 16%", "motion": "turns PO₄ groups"}, {"frequency_cm-1": 277, "symmetry": "Au (∥ b)", "relative_intensity": 0, "raman_active": false, "kinetic_energy": "O 91%", "motion": "turns PO₄ groups"}, {"frequency_cm-1": 300, "symmetry": "Ag", "relative_intensity": null, "raman_active": true, "kinetic_energy": "O 47%, Fe 25%, Ti 19%"}, {"frequency_cm-1": 301, "symmetry": "Bu (⊥ b)", "relative_intensity": 2, "raman_active": false, "kinetic_energy": "O 61%, P 33%", "motion": "shifts PO₄ groups"}, {"frequency_cm-1": 306, "symmetry": "Bg", "relative_intensity": null, "raman_active": true, "kinetic_energy": "O 95%", "motion": "turns PO₄ groups"}, {"frequency_cm-1": 310, "symmetry": "Au (∥ b)", "relative_intensity": 11, "raman_active": false, "kinetic_energy": "O 87%", "motion": "turns PO₄ groups"}, {"frequency_cm-1": 313, "symmetry": "Bu (⊥ b)", "relative_intensity": 7, "raman_active": false, "kinetic_energy": "O 49%, Ti 31%, Fe 15%"}, {"frequency_cm-1": 317, "symmetry": "Au (∥ b)", "relative_intensity": 17, "raman_active": false, "kinetic_energy": "O 71%, Ti 27%"}, {"frequency_cm-1": 326, "symmetry": "Ag", "relative_intensity": null, "raman_active": true, "kinetic_energy": "O 71%, Ti 16%"}, {"frequency_cm-1": 345, "symmetry": "Bg", "relative_intensity": null, "raman_active": true, "kinetic_energy": "O 78%, Ti 17%"}, {"frequency_cm-1": 358, "symmetry": "Bg", "relative_intensity": null, "raman_active": true, "kinetic_energy": "O 98%", "motion": "bends PO₄ groups"}, {"frequency_cm-1": 370, "symmetry": "Au (∥ b)", "relative_intensity": 1, "raman_active": false, "kinetic_energy": "O 98%", "motion": "bends PO₄ groups"}, {"frequency_cm-1": 374, "symmetry": "Ag", "relative_intensity": null, "raman_active": true, "kinetic_energy": "O 62%, Ti 17%, Fe 15%"}, {"frequency_cm-1": 388, "symmetry": "Bu (⊥ b)", "relative_intensity": 26, "raman_active": false, "kinetic_energy": "O 50%, Ti 25%, Fe 20%"}, {"frequency_cm-1": 405, "symmetry": "Bu (⊥ b)", "relative_intensity": 38, "raman_active": false, "kinetic_energy": "Ti 54%, O 45%"}, {"frequency_cm-1": 411, "symmetry": "Ag", "relative_intensity": null, "raman_active": true, "kinetic_energy": "Ti 50%, O 35%"}, {"frequency_cm-1": 412, "symmetry": "Bg", "relative_intensity": null, "raman_active": true, "kinetic_energy": "O 93%", "motion": "bends PO₄ groups"}, {"frequency_cm-1": 442, "symmetry": "Au (∥ b)", "relative_intensity": 8, "raman_active": false, "kinetic_energy": "O 99%", "motion": "bends PO₄ groups"}, {"frequency_cm-1": 467, "symmetry": "Ag", "relative_intensity": null, "raman_active": true, "kinetic_energy": "O 92%", "motion": "bends PO₄ groups"}, {"frequency_cm-1": 498, "symmetry": "Ag", "relative_intensity": null, "raman_active": true, "kinetic_energy": "O 83%", "motion": "bends PO₄ groups"}, {"frequency_cm-1": 507, "symmetry": "Bu (⊥ b)", "relative_intensity": 15, "raman_active": false, "kinetic_energy": "O 83%", "motion": "bends PO₄ groups"}, {"frequency_cm-1": 514, "symmetry": "Au (∥ b)", "relative_intensity": 2, "raman_active": false, "kinetic_energy": "O 56%, P 36%", "motion": "bends PO₄ groups"}, {"frequency_cm-1": 515, "symmetry": "Bu (⊥ b)", "relative_intensity": 12, "raman_active": false, "kinetic_energy": "O 95%", "motion": "bends PO₄ groups"}, {"frequency_cm-1": 541, "symmetry": "Au (∥ b)", "relative_intensity": 16, "raman_active": false, "kinetic_energy": "O 79%, P 16%", "motion": "bends PO₄ groups"}, {"frequency_cm-1": 564, "symmetry": "Bg", "relative_intensity": null, "raman_active": true, "kinetic_energy": "O 80%, P 19%", "motion": "bends PO₄ groups"}, {"frequency_cm-1": 575, "symmetry": "Bg", "relative_intensity": null, "raman_active": true, "kinetic_energy": "O 73%, P 19%", "motion": "bends PO₄ groups"}, {"frequency_cm-1": 577, "symmetry": "Bu (⊥ b)", "relative_intensity": 2, "raman_active": false, "kinetic_energy": "O 73%, P 24%", "motion": "bends PO₄ groups"}, {"frequency_cm-1": 583, "symmetry": "Ag", "relative_intensity": null, "raman_active": true, "kinetic_energy": "O 67%, P 26%", "motion": "bends PO₄ groups"}, {"frequency_cm-1": 604, "symmetry": "Ag", "relative_intensity": null, "raman_active": true, "kinetic_energy": "O 65%, P 26%", "motion": "bends PO₄ groups"}, {"frequency_cm-1": 604, "symmetry": "Bu (⊥ b)", "relative_intensity": 2, "raman_active": false, "kinetic_energy": "O 61%, P 25%", "motion": "bends PO₄ groups"}, {"frequency_cm-1": 631, "symmetry": "Bu (⊥ b)", "relative_intensity": 20, "raman_active": false, "kinetic_energy": "O 71%, P 28%", "motion": "bends PO₄ groups"}, {"frequency_cm-1": 639, "symmetry": "Ag", "relative_intensity": null, "raman_active": true, "kinetic_energy": "O 73%, P 23%", "motion": "bends PO₄ groups"}, {"frequency_cm-1": 660, "symmetry": "Bu (⊥ b)", "relative_intensity": 13, "raman_active": false, "kinetic_energy": "O 63%, P 27%", "motion": "bends PO₄ groups"}, {"frequency_cm-1": 679, "symmetry": "Ag", "relative_intensity": null, "raman_active": true, "kinetic_energy": "O 67%, P 25%", "motion": "bends PO₄ groups"}, {"frequency_cm-1": 901, "symmetry": "Au (∥ b)", "relative_intensity": 70, "raman_active": false, "kinetic_energy": "O 61%, P 38%", "motion": "stretches P–O antisymmetrically"}, {"frequency_cm-1": 911, "symmetry": "Bg", "relative_intensity": null, "raman_active": true, "kinetic_energy": "O 58%, P 41%", "motion": "stretches P–O antisymmetrically"}, {"frequency_cm-1": 939, "symmetry": "Au (∥ b)", "relative_intensity": 10, "raman_active": false, "kinetic_energy": "O 61%, P 38%", "motion": "stretches P–O antisymmetrically"}, {"frequency_cm-1": 946, "symmetry": "Ag", "relative_intensity": null, "raman_active": true, "kinetic_energy": "O 65%, P 34%", "motion": "stretches P–O antisymmetrically"}, {"frequency_cm-1": 946, "symmetry": "Bg", "relative_intensity": null, "raman_active": true, "kinetic_energy": "O 59%, P 39%", "motion": "stretches P–O antisymmetrically"}, {"frequency_cm-1": 949, "symmetry": "Bu (⊥ b)", "relative_intensity": 17, "raman_active": false, "kinetic_energy": "O 91%", "motion": "stretches P–O"}, {"frequency_cm-1": 964, "symmetry": "Bu (⊥ b)", "relative_intensity": 13, "raman_active": false, "kinetic_energy": "O 86%", "motion": "stretches P–O"}, {"frequency_cm-1": 971, "symmetry": "Ag", "relative_intensity": null, "raman_active": true, "kinetic_energy": "O 73%, P 26%", "motion": "stretches P–O"}, {"frequency_cm-1": 983, "symmetry": "Ag", "relative_intensity": null, "raman_active": true, "kinetic_energy": "O 93%", "motion": "stretches P–O"}, {"frequency_cm-1": 990, "symmetry": "Bu (⊥ b)", "relative_intensity": 100, "raman_active": false, "kinetic_energy": "O 69%, P 31%", "motion": "stretches P–O antisymmetrically"}, {"frequency_cm-1": 1027, "symmetry": "Ag", "relative_intensity": null, "raman_active": true, "kinetic_energy": "O 84%, P 16%", "motion": "stretches P–O"}, {"frequency_cm-1": 1067, "symmetry": "Bu (⊥ b)", "relative_intensity": 56, "raman_active": false, "kinetic_energy": "O 73%, P 27%", "motion": "stretches P–O antisymmetrically"}, {"frequency_cm-1": 1140, "symmetry": "Ag", "relative_intensity": null, "raman_active": true, "kinetic_energy": "O 63%, P 37%", "motion": "stretches P–O antisymmetrically"}, {"frequency_cm-1": 1144, "symmetry": "Bu (⊥ b)", "relative_intensity": 27, "raman_active": false, "kinetic_energy": "O 62%, P 38%", "motion": "stretches P–O antisymmetrically"}, {"frequency_cm-1": 1186, "symmetry": "Ag", "relative_intensity": null, "raman_active": true, "kinetic_energy": "O 61%, P 39%", "motion": "stretches P–O antisymmetrically"}, {"frequency_cm-1": 1259, "symmetry": "Bu (⊥ b)", "relative_intensity": 17, "raman_active": false, "kinetic_energy": "O 60%, P 40%", "motion": "stretches P–O antisymmetrically"}]}, "ground_state": {"method": "r²SCAN+U", "program": "dft", "energy_above_hull_meV_per_atom": 26, "magnetic_order": "antiferromagnetic"}, "notes_on_the_results": {"notes": ["The Born charges, as means over directions and each element's atoms, are 2.55 for Fe, 4.89 for Ti, 4.05 for P and −1.94 for O. A line's dipole needn't follow from the mean Born charges, since their principal values run from 2.26 to 4.99 for P and from −4.68 to −0.94 for O.", "The remaining notes are on the crystal's structure and ground state.", "Another structure of this formula, one from the Materials Project in space group R3, lies 7 meV per atom below the crystal."]}, "run_times": {"this_property": ["r²SCAN+U finite-difference Γ-point phonons with their ground state (48 atoms, 30 k-points, spin-polarised): 4.0 h on 16 vCPUs (Intel Xeon).", "r²SCAN+U single point with Berry-phase polarisation, 73 runs (48 atoms, 48 k-points, spin-polarised): 1.8 to 5.9 min each on 16 vCPUs (Intel Xeon), summing to 3.5 h.", "HSE06 single point (48 atoms, 8 k-points, spin-polarised): 19 min on 16 vCPUs (Intel Xeon).", "HSE06 DFPT permittivity and Born charges with their ground state (48 atoms, 8 k-points, further k-points of its own for the field's response, spin-polarised): 28 min on 32 vCPUs (Intel Xeon).", "Together these used 141 vCPU-hours."]}}